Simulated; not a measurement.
{"material": "amorphous SiO₂/largely crystalline HfO₂ with an oxide layer of 50% La and 50% Ra", "family": "dipole layers between amorphous silica and largely crystalline hafnia", "design": {"dopant": "La", "codopant": "Ra", "share": 50}, "added_cations_1e14_per_cm2": {"La": 3.63, "Ra": 3.63}, "method": "Learned potentials made this structure. NEP89 quenched the two films, and PET-MAD relaxed them, and then, with every mass set to 25 u, melted the middle of the stack at 5000 K, held it at 3200 K for 4.5 ps, cooled it to 1400 K in 9 ps and then to 100 K, and relaxed it. r²SCAN at 500 eV (PAW, Γ point, dipole correction) then relaxed it for up to 12 steps, towards 0.12 eV/Å. Atoms tagged 0 stayed where the potentials put them, and those tagged 2 moved as one body. The undoped stacks' and crystalline oxides' values were calculated beforehand in the DFT code, with the same PAW files. A threshold shift is the vacuum step of a blank, which is the same stack with a layer of HfO₂, less this stack's.", "check_against_measurements": "This method missed its check: for six elements, differences between mean shifts were 0.32 V off, where 0.25 was allowed and predicting no change gives 0.44. That supports a large change's direction, and not its size. The other quantities are unchecked. No measured shift was compared for Ra.", "limits": "There is no silicon channel, gate metal or fixed charge, and the layer was put at the interface by hand. The potentials have no explicit long-range electrostatics. PET-MAD's energies favour large dipoles more than r²SCAN's do, so it probably exaggerates differences between layers. The slab's free faces can set its gap. The melt's height is fixed by an assumed volume for each oxide, which the added thickness mostly repeats.", "note": "This is one small glass. Its step scatters from glass to glass by 0.6 to 1.2 V, depending on the layer, so only the mean of many is a prediction. A state's shares are as the DFT code divides it among the atoms, and another division would give other shares.", "zero_of_the_shifts": "The blank only adds HfO₂ to HfO₂, which should shift nothing, yet its vacuum step lies 0.26 ± 0.05 V from that of the stack with no layer, for an unknown cause. So the zero of these shifts is unsure by about that much, and those from the blank were mostly more negative than the measured ones.", "threshold_shift_of_all_cells_V": {"mean": -1.103, "standard_error": 0.084, "cells": 127, "mean_from_the_stack_with_no_layer": -0.842}, "r2SCAN": {"vacuum_step_hafnia_less_silica_eV": 0.329, "slab_gap_eV": 3.419, "highest_filled_state_shares": {"O": 0.95, "Si": 0.0, "Hf": 0.04, "Ra": 0.0, "La": 0.0}, "lowest_empty_state_shares": {"O": 0.55, "Si": 0.03, "Hf": 0.09, "Ra": 0.29, "La": 0.04}, "threshold_shift_V": -0.876, "largest_force_left_eV_per_angstrom": 0.103, "dopants": {"La": {"effective_coordination_number": 5.27, "oxygen_bond_angstrom": 2.371, "share_of_its_oxygens_on_Si": 0.25, "share_of_its_oxygens_on_Hf": 0.7}, "Ra": {"effective_coordination_number": 5.15, "oxygen_bond_angstrom": 2.761, "share_of_its_oxygens_on_Si": 0.53, "share_of_its_oxygens_on_Hf": 0.53}}, "Si_O_Si_bridges": 44, "oxygens_on_one_Si": 8, "O_O_bonds": 0}, "structure_from_the_learned_potentials": {"cell_angstrom": [10.5, 10.5, 30.0], "elements": "O O Si Si O O O O O Si O O O Si Si Si O O Si O Si O O Si O Si O Si O O O O O O O Si Si O Si O Si Si Si O O O Si Si O Si O O O O Si O O Si O O O O O O Si O O O O O Si O Hf O O O O Hf Hf Hf O O O O O Hf O Hf O Hf O O O O Hf Hf O O Hf O O O Hf Hf Hf O O O O Hf O O Hf O O Hf Hf O O O O O O O O Hf O Hf O O O O Hf O O O Hf Hf O Hf O O Hf O O O Ra O La O La Ra Ra La O Ra O La O O O O", "tags": "010111000101001111101011001110110110000000100001010000011011101101010011221212221111212121112222121211121222112221121122122111121112122122211212111111111111111111", "positions_angstrom": [[4.548, 9.423, 6.369], [9.949, 3.715, 9.268], [1.286, 8.733, 8.978], [0.629, 2.702, 9.726], [5.56, 7.993, 13.934], [3.337, 0.7, 10.574], [8.358, 1.677, 8.539], [8.595, 7.397, 7.832], [8.01, 4.345, 7.644], [4.909, 6.14, 10.313], [7.079, 8.586, 5.879], [10.46, 1.769, 10.817], [4.397, 6.359, 8.756], [4.321, 5.8, 7.259], [10.408, 1.253, 12.312], [6.229, 7.773, 12.505], [9.038, 8.787, 10.203], [5.57, 0.065, 16.245], [7.679, 5.491, 11.251], [0.946, 1.65, 8.521], [9.295, 7.436, 9.303], [2.76, 8.645, 8.29], [5.893, 1.204, 9.763], [3.231, 3.51, 14.352], [8.089, 6.135, 5.653], [7.242, 4.876, 6.3], [9.284, 0.092, 12.355], [4.356, 1.722, 9.825], [7.28, 8.98, 12.159], [6.336, 0.711, 5.397], [5.254, 7.479, 11.177], [3.581, 5.46, 11.087], [6.229, 2.314, 7.436], [1.414, 0.576, 12.518], [2.815, 3.451, 12.761], [0.662, 1.818, 6.91], [0.393, 9.435, 6.303], [3.767, 2.085, 8.371], [6.037, 2.273, 5.839], [2.039, 2.406, 6.334], [8.977, 3.139, 8.108], [6.831, 1.205, 8.437], [2.327, 10.24, 11.392], [0.237, 0.528, 6.004], [6.647, 10.227, 7.816], [4.456, 2.57, 5.698], [3.451, 2.866, 6.953], [8.873, 9.087, 11.832], [1.895, 8.942, 5.861], [3.142, 3.876, 11.256], [9.952, 2.892, 6.825], [6.951, 3.549, 5.327], [3.434, 4.455, 7.236], [9.718, 8.455, 5.71], [8.378, 7.651, 6.245], [4.42, 3.051, 10.735], [1.882, 3.562, 10.279], [3.227, 8.516, 6.716], [9.824, 8.087, 12.668], [7.206, 6.42, 12.529], [3.02, 9.044, 12.149], [3.613, 6.975, 6.389], [4.126, 4.867, 14.566], [8.377, 4.213, 11.962], [6.135, 9.835, 6.318], [8.742, 6.23, 10.246], [0.512, 7.299, 9.154], [6.282, 5.234, 10.408], [0.296, 9.447, 7.916], [5.799, 5.492, 6.693], [9.619, 4.147, 13.105], [1.28, 9.485, 10.387], [1.499, 0.038, 23.143], [5.333, 8.792, 22.664], [9.235, 0.037, 20.872], [0.13, 0.041, 24.616], [1.17, 7.038, 20.902], [9.336, 1.787, 24.243], [1.498, 7.038, 23.142], [9.336, 8.786, 24.246], [6.494, 0.037, 21.033], [7.558, 7.208, 17.023], [8.952, 8.885, 18.909], [6.462, 8.846, 19.046], [5.379, 7.04, 24.622], [7.769, 7.006, 19.174], [8.19, 0.037, 24.672], [5.061, 5.292, 20.494], [2.61, 1.788, 22.86], [10.326, 5.277, 20.51], [3.95, 3.476, 20.927], [3.84, 9.12, 18.712], [0.131, 7.04, 24.617], [8.19, 3.538, 24.67], [4.083, 8.786, 24.247], [6.747, 7.038, 23.148], [6.435, 5.356, 19.031], [0.083, 5.293, 22.659], [2.489, 0.069, 19.391], [7.858, 1.788, 22.86], [4.007, 7.046, 20.488], [1.224, 1.8, 19.014], [7.673, 3.568, 19.189], [1.498, 3.538, 23.142], [5.063, 8.765, 20.542], [8.19, 7.037, 24.673], [5.379, 0.039, 24.621], [7.859, 5.289, 22.859], [3.77, 4.907, 18.832], [5.097, 1.761, 20.603], [7.861, 8.787, 22.86], [5.379, 3.539, 24.622], [4.082, 5.287, 24.248], [3.714, 7.077, 16.549], [1.214, 3.483, 21.069], [4.083, 1.786, 24.249], [7.826, 0.034, 19.474], [6.504, 7.079, 20.953], [0.084, 8.792, 22.66], [5.332, 5.292, 22.665], [0.937, 6.298, 16.581], [0.13, 3.539, 24.615], [2.938, 3.538, 24.67], [10.066, 2.516, 13.27], [9.205, 7.026, 20.62], [10.316, 1.81, 20.541], [6.472, 3.5, 20.901], [6.748, 0.037, 23.149], [3.936, 0.047, 20.829], [1.106, 4.883, 18.976], [9.203, 3.54, 20.676], [2.938, 0.037, 24.671], [2.502, 6.057, 15.398], [0.083, 1.792, 22.658], [2.612, 8.788, 22.856], [1.252, 0.05, 21.008], [9.335, 5.287, 24.244], [6.747, 3.538, 23.148], [5.332, 1.793, 22.664], [2.526, 3.462, 19.507], [1.159, 9.064, 18.901], [2.937, 7.037, 24.67], [10.389, 8.759, 20.492], [2.61, 5.288, 22.858], [9.053, 4.594, 14.547], [3.736, 1.802, 18.864], [3.63, 9.925, 14.416], [1.888, 7.386, 14.129], [5.288, 2.106, 16.975], [6.394, 1.626, 19.033], [1.3, 7.012, 12.0], [6.651, 5.289, 15.345], [10.275, 3.688, 16.748], [2.42, 6.973, 18.713], [7.234, 3.413, 17.165], [9.8, 7.977, 15.625], [0.324, 5.076, 12.586], [5.544, 8.476, 16.941], [3.938, 2.168, 14.868], [8.914, 1.73, 18.939], [8.946, 5.242, 18.812], [1.936, 3.979, 15.241]]}, "structure_after_r2SCAN": {"cell_angstrom": [10.5, 10.5, 30.0], "elements": "O O Si Si O O O O O Si O O O Si Si Si O O Si O Si O O Si O Si O Si O O O O O O O Si Si O Si O Si Si Si O O O Si Si O Si O O O O Si O O Si O O O O O O Si O O O O O Si O Hf O O O O Hf Hf Hf O O O O O Hf O Hf O Hf O O O O Hf Hf O O Hf O O O Hf Hf Hf O O O O Hf O O Hf O O Hf Hf O O O O O O O O Hf O Hf O O O O Hf O O O Hf Hf O Hf O O Hf O O O Ra O La O La Ra Ra La O Ra O La O O O O", "tags": "010111000101001111101011001110110110000000100001010000011011101101010011221212221111212121112222121211121222112221121122122111121112122122211212111111111111111111", "positions_angstrom": [[4.548, 9.423, 6.369], [9.952, 3.709, 9.26], [1.286, 8.733, 8.978], [0.666, 2.732, 9.709], [5.566, 7.785, 13.904], [3.34, 0.706, 10.583], [8.358, 1.677, 8.539], [8.595, 7.397, 7.832], [8.01, 4.345, 7.644], [4.945, 6.09, 10.304], [7.079, 8.586, 5.879], [10.577, 1.807, 10.836], [4.397, 6.359, 8.756], [4.321, 5.8, 7.259], [10.442, 1.207, 12.294], [6.278, 7.667, 12.494], [9.019, 8.754, 10.191], [5.667, -0.396, 16.077], [7.716, 5.416, 11.205], [0.946, 1.65, 8.521], [9.3, 7.414, 9.307], [2.76, 8.645, 8.29], [5.897, 1.174, 9.754], [3.337, 3.132, 14.156], [8.089, 6.135, 5.653], [7.242, 4.876, 6.3], [9.28, 0.086, 12.247], [4.366, 1.704, 9.823], [7.308, 8.898, 12.186], [6.336, 0.711, 5.397], [5.317, 7.424, 11.145], [3.62, 5.419, 11.091], [6.229, 2.314, 7.436], [1.416, 0.485, 12.544], [2.793, 3.178, 12.592], [0.662, 1.818, 6.91], [0.393, 9.435, 6.303], [3.767, 2.085, 8.371], [6.037, 2.273, 5.839], [2.039, 2.406, 6.334], [8.977, 3.139, 8.108], [6.831, 1.205, 8.437], [2.348, 10.212, 11.397], [0.237, 0.528, 6.004], [6.647, 10.227, 7.816], [4.456, 2.57, 5.698], [3.451, 2.866, 6.953], [8.89, 9.047, 11.833], [1.895, 8.942, 5.861], [3.161, 3.831, 11.186], [9.952, 2.892, 6.825], [6.951, 3.549, 5.327], [3.434, 4.455, 7.236], [9.718, 8.455, 5.71], [8.378, 7.651, 6.245], [4.479, 3.072, 10.653], [1.957, 3.602, 10.116], [3.227, 8.516, 6.716], [9.883, 8.066, 12.626], [7.254, 6.323, 12.481], [3.041, 8.97, 12.072], [3.613, 6.975, 6.389], [4.255, 4.478, 14.292], [8.435, 4.141, 11.906], [6.135, 9.835, 6.318], [8.761, 6.173, 10.195], [0.512, 7.299, 9.154], [6.315, 5.171, 10.351], [0.296, 9.447, 7.916], [5.799, 5.492, 6.693], [9.747, 4.1, 12.988], [1.284, 9.521, 10.357], [1.637, -0.641, 22.92], [5.471, 8.113, 22.441], [9.382, -0.633, 20.653], [0.268, -0.637, 24.393], [1.312, 6.376, 20.675], [9.474, 1.108, 24.02], [1.636, 6.359, 22.919], [9.474, 8.107, 24.023], [6.64, -0.613, 20.805], [7.63, 6.604, 16.866], [9.125, 8.247, 18.648], [6.629, 8.196, 18.857], [5.517, 6.362, 24.399], [7.882, 6.346, 18.978], [8.328, -0.642, 24.448], [5.211, 4.605, 20.286], [2.748, 1.109, 22.636], [10.477, 4.631, 20.283], [4.084, 2.796, 20.728], [4.012, 8.465, 18.528], [0.269, 6.362, 24.394], [8.328, 2.859, 24.447], [4.221, 8.107, 24.024], [6.885, 6.359, 22.925], [6.604, 4.665, 18.844], [0.221, 4.615, 22.436], [2.654, -0.591, 19.195], [7.996, 1.109, 22.637], [4.177, 6.369, 20.296], [1.392, 1.124, 18.784], [7.844, 2.905, 18.985], [1.636, 2.859, 22.919], [5.21, 8.104, 20.328], [8.328, 6.358, 24.45], [5.517, -0.639, 24.398], [7.997, 4.61, 22.636], [3.955, 4.207, 18.622], [5.254, 1.099, 20.38], [7.999, 8.108, 22.637], [5.517, 2.861, 24.399], [4.22, 4.608, 24.025], [3.952, 6.485, 16.389], [1.361, 2.795, 20.847], [4.221, 1.108, 24.026], [7.988, -0.614, 19.26], [6.651, 6.41, 20.74], [0.222, 8.113, 22.436], [5.47, 4.614, 22.442], [1.209, 5.824, 16.506], [0.268, 2.86, 24.392], [3.076, 2.86, 24.447], [10.071, 2.455, 13.264], [9.349, 6.394, 20.393], [10.476, 1.144, 20.307], [6.62, 2.826, 20.698], [6.886, -0.642, 22.926], [4.081, -0.611, 20.638], [1.274, 4.219, 18.778], [9.357, 2.876, 20.451], [3.076, -0.642, 24.448], [2.662, 5.643, 15.208], [0.221, 1.114, 22.434], [2.75, 8.109, 22.633], [1.397, -0.622, 20.785], [9.473, 4.609, 24.021], [6.885, 2.859, 22.925], [5.47, 1.114, 22.441], [2.676, 2.79, 19.293], [1.323, 8.419, 18.662], [3.075, 6.359, 24.446], [10.545, 8.1, 20.254], [2.748, 4.609, 22.635], [9.316, 4.687, 14.417], [3.905, 1.137, 18.645], [3.54, 9.559, 14.476], [1.99, 7.113, 14.088], [5.455, 1.634, 16.757], [6.572, 1.018, 18.813], [1.338, 6.981, 11.981], [6.769, 4.804, 15.122], [10.385, 3.26, 16.545], [2.607, 6.313, 18.516], [7.455, 2.803, 16.926], [9.911, 7.445, 15.775], [0.453, 4.907, 12.304], [5.704, 7.97, 16.704], [4.035, 1.774, 14.63], [9.096, 1.062, 18.712], [9.112, 4.611, 18.621], [2.078, 3.582, 15.089]]}, "run_times": ["melt and quench of 2 cells with the learned potential PET-MAD, 64 runs (162 atoms): 2,928 to 5,736 s each on 4 vCPUs (AMD EPYC, Intel Xeon).", "r²SCAN relaxation, 128 runs (162 atoms): 255 to 2,929 s each on 16 vCPUs (AMD EPYC, Intel Xeon).", "HSE06 single point, 4 runs (162 atoms): 498 to 577 s each on 16 vCPUs (AMD EPYC)."]}